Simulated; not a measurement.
{"material": "amorphous Si₅₄N₂₅H₂₁ at 2.555 g/cm³", "nominal_atomic_percent": {"H": 21.0, "N": 25.0, "Si": 54.0}, "how_its_cells_were_made": "Learned potentials (NEPs) cooled 6 melts of about 117 atoms (starting temperature 3000 to 3400 K) at 7.5 to 120 K/ps, at the stated density. Of several coolings of each, the amorphous one of lowest energy was annealed by the learned potential PET-MAD. The amorphous ones were 6 from NEP89. VASP, in r²SCAN+rVV10 without spin, then relaxed each glass's atoms at 0 K. Springs hindered gas molecules from forming while it was hot. The density is an input. So fast a quench leaves far more dangling bonds than a real film has, and the composition may really crystallise or unmix.", "cell": "Number 3 of 6. One cell's values scatter about the glass's.", "atoms_in_the_cell": {"H": 25, "N": 29, "Si": 63}, "structure": {"method": "A learned potential's quench, last relaxed in r²SCAN+rVV10 by our DFT code.", "cubic_cell_side_angstrom": 11.267, "positions_angstrom": {"H": [[7.58, 10.67, 10.17], [7.85, 4.68, 0.85], [8.32, 5.27, 2.96], [8.6, 1.11, 8.5], [6.21, 0.93, 2.25], [2.05, 3.39, 2.79], [5.29, 10.94, 0.78], [2.65, 8.9, 2.41], [8.29, 10.76, 4.27], [6.97, 3.55, 4.48], [10.02, 2.19, 8.92], [4.36, 11.0, 9.04], [9.95, 3.12, 5.24], [10.51, 3.7, 7.61], [2.35, 7.05, 1.19], [7.92, 8.98, 10.52], [4.82, 1.68, 1.64], [10.48, 5.27, 0.88], [5.71, 4.06, 0.47], [7.99, 5.65, 8.17], [6.6, 3.53, 2.54], [5.67, 6.55, 8.77], [0.52, 7.4, 1.94], [4.26, 5.27, 3.27], [11.13, 1.42, 6.55]], "N": [[2.69, 6.6, 9.96], [4.44, 4.47, 2.64], [3.09, 4.13, 8.66], [1.78, 1.94, 10.94], [3.89, 0.09, 6.23], [4.04, 10.93, 3.14], [0.75, 4.49, 10.19], [5.95, 1.16, 4.79], [9.41, 8.34, 5.46], [9.25, 4.46, 10.01], [6.55, 9.9, 3.37], [10.46, 6.45, 3.87], [10.6, 9.39, 3.27], [7.38, 2.62, 6.76], [9.67, 3.81, 4.55], [6.47, 3.92, 9.11], [8.63, 10.15, 1.29], [6.37, 8.59, 0.93], [4.76, 6.45, 0.54], [3.82, 1.94, 1.64], [4.75, 2.54, 7.19], [8.34, 7.87, 2.78], [3.67, 9.01, 0.06], [3.17, 4.22, 0.16], [4.45, 2.11, 10.03], [7.31, 6.45, 10.5], [5.72, 6.98, 7.84], [2.39, 1.26, 8.37], [3.59, 2.46, 4.59]], "Si": [[5.33, 5.68, 6.57], [10.38, 0.19, 6.11], [2.41, 4.91, 10.03], [9.79, 3.36, 2.88], [9.61, 2.75, 10.23], [1.44, 9.53, 7.38], [1.61, 4.57, 5.66], [6.15, 3.66, 7.38], [7.32, 2.23, 5.06], [3.47, 9.29, 3.6], [10.6, 5.4, 10.5], [0.38, 10.15, 4.46], [10.67, 10.95, 9.82], [6.98, 10.28, 7.42], [7.71, 5.06, 9.51], [2.46, 7.19, 8.29], [6.27, 6.71, 4.73], [10.49, 8.69, 6.83], [8.27, 7.78, 9.8], [0.7, 6.36, 2.99], [9.73, 8.02, 3.81], [0.49, 3.05, 11.19], [5.71, 0.13, 3.4], [7.32, 7.93, 7.71], [5.3, 9.62, 0.09], [8.99, 0.78, 4.39], [7.77, 1.93, 0.13], [11.06, 4.94, 7.02], [1.14, 0.9, 3.52], [3.61, 2.48, 8.5], [1.94, 8.63, 5.26], [2.88, 0.34, 2.07], [1.65, 0.58, 9.79], [0.24, 4.37, 1.81], [4.4, 8.33, 7.88], [10.39, 1.17, 2.55], [3.32, 7.33, 0.12], [6.18, 2.3, 9.78], [0.11, 6.98, 8.02], [3.35, 2.52, 0.01], [2.51, 6.45, 4.39], [4.94, 9.95, 6.28], [3.5, 3.12, 3.05], [1.92, 2.26, 5.26], [9.83, 5.43, 5.16], [4.55, 4.83, 0.97], [10.28, 10.2, 1.8], [9.4, 10.34, 7.92], [2.42, 10.23, 0.1], [2.27, 0.44, 6.81], [3.13, 5.16, 7.22], [7.48, 9.21, 2.1], [8.28, 7.01, 5.88], [7.38, 6.4, 2.74], [8.61, 11.15, 11.13], [7.83, 3.5, 1.73], [6.41, 6.89, 0.66], [5.43, 9.97, 9.12], [4.57, 1.58, 5.71], [10.57, 7.6, 10.11], [0.25, 9.36, 0.02], [7.23, 1.26, 7.92], [5.53, 8.82, 4.33]]}}, "density": {"method": "It's an input.", "g_per_cm3": 2.56}, "pressure": {"method": "The static pressure at that density, in r²SCAN+rVV10 by our DFT code.", "known_error": "It was within 1.5 GPa of VASP's in 19 films. It depends on the quench, and isn't a prediction of a deposited film's stress.", "gpa": 5.8}, "thermal_conductivity": {"method": "Calculated by the harmonic theory of Allen and Feldman, in r²SCAN+rVV10 without spin, by our plane-wave PAW DFT code. That relaxed the cell's atoms again at its volume, to 0.003 eV/Å, and found its force constants by perturbation theory, at 500 eV and the k-point (¼, ¼, ¼). They were interpolated to 4×4×4 wavevectors, with the long-ranged forces of the Born charges. A mode's diffusivity sums its couplings to the others by the heat flux, and we gave that sum's delta function a Gaussian's standard deviation of 1.4 meV, which is four spacings of the lower half of the modes. The modes have Bose–Einstein statistics, and the structure is frozen at every temperature. Anharmonicity, the long free paths of sound waves, any electrons' heat and a film's interfaces are left out.", "known_error": "It failed its check, and can read far too low. For 17 films of silicon nitride, silicon and carbon at room temperature, it gave a median 0.7 of the measured value, and 0.4 to 1.0 for eight in ten. It told them apart no better than one constant does. Hydrogenated silicon came out at a third of the measured value, and a bulk diamond-like carbon at under a tenth. Three carbon films read 0.8 to 1.5 at room temperature, and 0.4 to 0.9 at 100 K.", "cautions": ["Some of these results are doubtful; see the notes after them."], "at_300_k_w_per_m_k": 0.8, "along_x_y_and_z_at_300_k_w_per_m_k": [0.791, 0.825, 0.783], "by_temperature_w_per_m_k": {"100 K": 0.403, "150 K": 0.567, "200 K": 0.676, "250 K": 0.749, "300 K": 0.8, "400 K": 0.864, "500 K": 0.9, "600 K": 0.922}, "notes_on_the_results": {"cautions": ["In this cell, halving or doubling the Gaussian changes the value at 100 K by 15%."]}}, "dielectric_response": {"method": "Perturbation theory in r²SCAN+rVV10 by our DFT code, on a shifted 2×2×2 mesh, with the ions' part from the harmonic modes at Γ. One soft mode can dominate that part in a cell.", "known_error": "These weren't checked against measurements, and defect levels in a quenched cell's gap can inflate them. In 16 cells the electronic constant was a median 7% above that of a method in VASP, and the static one 11%.", "electronic_dielectric_constant": 9.89, "static_dielectric_constant": 13.4, "mean_born_charges_e": {"H": -0.43, "N": -3.05, "Si": 1.57}}, "run_times": ["r²SCAN+rVV10 relaxation, perturbation theory with a field and Allen–Feldman sums in our DFT code (117 atoms): 719 s on 16 vCPUs (AMD EPYC)."]}